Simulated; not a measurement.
{"formula": "Ba2V5O9", "space_group": "P4/mmm", "property": "altermagnetism and spin splitting", "method": {"name": "r²SCAN+U (U = 1 eV on V)", "program": "dft", "known_error": "Its classing of a given order agreed with a second analysis for all 137 antiferromagnets in our tests, so it is as sure as the calculated order and structure."}, "notes": ["These values belong to the calculated collinear order, which may well not be the real one, and another order would have others.", "In the calculated order, spins are opposed in all of the V2–V2 pairs at 2.82 Å and in half of the V2–V3 pairs at 2.89 Å. An element's sites are numbered as they come in the structure. The real crystal's pattern can be another.", "The remaining notes are on the crystal's structure and ground state.", "r²SCAN+U can choose the wrong magnetic order, or give one to a crystal that really has none."], "caution": "The crystal's structure or ground state is in some doubt; see the notes after the results.", "values": {"is_altermagnet": false, "largest_spin_moment_within_a_sphere_μB": 1.4}, "structure": {"cell": {"a": 3.993, "c": 11.933}, "sites": [["Ba", "2g", 0, 0, 0.1613], ["V", "1c", 0.5, 0.5, 0], ["V", "2e", 0, 0.5, 0.5], ["V", "2h", 0.5, 0.5, 0.3247], ["O", "1b", 0, 0, 0.5], ["O", "2f", 0, 0.5, 0], ["O", "2h", 0.5, 0.5, 0.158], ["O", "4i", 0, 0.5, 0.3369]], "relaxed_in": "r²SCAN+U (U = 1 eV on V)", "starting_structure": "a guess, made by putting other elements into another crystal's structure, and relaxing or resizing it with learned potentials"}, "ground_state": {"method": "r²SCAN+U", "program": "dft", "energy_above_hull_meV_per_atom": 106, "magnetic_order": "antiferromagnetic", "kind_of_order_is_decided_in_this_method": false}, "notes_on_the_results": {"notes": ["It isn't an altermagnet, since a translation takes one spin's atoms to the other's, which makes the two spins' bands the same at every k-point. None of the orders that were searched is one.", "The remaining notes are on the crystal's structure and ground state.", "The lowest calculated mixture of competing phases rests on the fitted energy of V, with which that metal's compounds are usually off by 0.1 eV for each of its atoms, and seldom by over 0.3. Alloys and other metal-rich compounds of V are left out in r²SCAN+U, and one of them might lower the mixture.", "The magnetic order is undecided, since the states that were compared may fill their orbitals differently.", "The V ions lie on a symmetry axis and, by a rough count from the net moment, may have their d level partly filled, and no run started from a Jahn–Teller distortion that alternates from ion to ion. So r²SCAN+U could have missed a gap that needs such a distortion, or an order of the orbitals or charges.", "In its magnetic order, a distortion shifts atoms by up to 0.02 Å, which is averaged out in the structure that is given.", "The crystal comes out as a metal with its U, which suits insulators: a U favours moments, and an order of charges or orbitals that would open a gap can be missed."]}}